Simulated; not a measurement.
{"formula": "Ca2ScMoO6", "space_group": "C2/m", "property": "band gap", "method": {"name": "HSE06, without phonons or spin–orbit coupling", "program": "dft", "known_error": "In our one test on a magnet of a 4d or 5d metal HSE06's gap was about 2 eV wider than the measured one, and in 44 magnetic insulators of 3d metals it missed by 0.7 eV on average."}, "notes": ["Whether the gap is direct is judged in the zone of the magnetic cell, which is twice as large as the crystal's primitive cell and folds its bands.", "An atomic sphere holds only a third to three quarters of a 4d or 5d ion's spin.", "The remaining notes are on the crystal's structure and ground state.", "The gap in r²SCAN+U may be too narrow, but a U on Mo or W can also open a gap in a crystal that is really a metal.", "r²SCAN+U can choose the wrong magnetic order, or give one to a crystal that really has none.", "A U can give moments to a compound with one d electron that really has none, as it does the metal SrVO₃, and VO₂, whose ions really pair."], "caution": "Some of these results are doubtful; see the notes after them.", "values": {"band_gap_eV": 1.52, "gap_type": "indirect", "least_direct_gap_eV": 1.56, "sizes_of_the_largest_moments_within_atomic_spheres_μB": {"Mo": 0.5}}, "structure": {"cell": {"a": 9.55, "b": 5.625, "c": 5.583, "beta": 125.79}, "sites": [["Ca", "4i", 0.2492, 0, 0.7741], ["Sc", "2a", 0, 0, 0], ["Mo", "2d", 0, 0.5, 0.5], ["O", "4i", 0.2648, 0, 0.3682], ["O", "8j", 0.0588, 0.2539, 0.8043]], "relaxed_in": "r²SCAN+U (U = 2.7 eV on Mo)", "starting_structure": "a calculated one from the Alexandria database"}, "ground_state": {"method": "r²SCAN+U", "program": "dft", "energy_above_hull_meV_per_atom": 14, "band_gap_eV": 1.13, "magnetic_order": "antiferromagnetic"}, "notes_on_the_results": {"notes": ["HSE06 can hold up moments and open a false gap in a compound of a 4d or 5d metal that is really a metal, as many ruthenates and molybdates are."]}, "run_times": {"this_property": ["HSE06 single point with band energies, 2 runs (20 atoms, 32 k-points, bands at 1 k-point, spin-polarised): 52 to 57 s each on 16 vCPUs (AMD EPYC).", "PBEsol+U single point, 2 runs (20 atoms, 12 k-points, spin-polarised): 10 to 14 s each on 4 vCPUs (AMD EPYC).", "PBEsol+U search for the lowest filling of the orbitals (20 atoms, 12 k-points, spin-polarised, light settings): 43 s on 4 vCPUs (AMD EPYC).", "Together these used 34 vCPU-minutes."]}}